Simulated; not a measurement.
{"formula": "Cd2SnSiAs4", "space_group": "I-4", "property": "point defect", "of": {"defect": "Sn on Si's site"}, "method": {"name": "r²SCAN+rVV10 supercell at one k-point, searched from several starting structures in PBEsol, corrected for its size, and set against HSE06's band edges", "program": "VASP 6.6.1, with our DFT code for the band edges and the permittivity, and pydefect 0.10.1 for the correction", "known_error": "This sort of defect wasn't checked systematically, but donors' levels deeper than 0.1 eV were 0.4 eV from measured ones on average, and anion vacancies' 0.6 eV; formation energies were 0.5 eV off for Schottky and Frenkel pairs, nearly all in halides, and a like calculation of neutral oxygen vacancies was 0.8 eV off."}, "notes": ["Charges from +2 to −2 were calculated, in a supercell of 48 atoms whose images lie 11.1 Å apart. There, at one mean-value k-point, away from Γ, VASP relaxed 15 defect structures with PBEsol, and then, with r²SCAN+rVV10, the best at each charge that the defect held. A relaxation stops, often at its first step in the second functional, once it is predicted to gain under 4 meV more in the first or 8 meV in the second, and that gain is counted. One that runs out of steps may have up to 50 meV left. The size correction (after Kumagai and Oba) uses a static permittivity of 15.1 to 15.3 by axis.", "An electron that might trap itself beside it wasn't sought. Only the nearest neighbours are listed, so longer bonds may be left out."], "caution": "Some of these results are doubtful; see the notes after them.", "structure": {"cell": {"a": 6, "c": 11.447}, "sites": [["Cd", "2a", 0, 0, 0], ["Cd", "2c", 0, 0.5, 0.25], ["Sn", "2b", 0, 0, 0.5], ["Si", "2d", 0, 0.5, 0.75], ["As", "8g", 0.2279, 0.2697, 0.6333]], "relaxed_in": "r²SCAN+rVV10", "starting_structure": "a calculated one, made by putting other elements into a structure from the Materials Project or the Crystallography Open Database and relaxing it with the learned potential PET-OMat"}, "values": {"host_band_gap_eV": 0.91, "stable_charges": [0], "transition_levels": [], "formation_energy_with_fermi_level_at_valence_band_top_eV": {"0": 0.14}, "formation_energy_with_fermi_level_in_mid_gap_eV": 0.14, "growth_for_these_energies": {"favours_the_defect": "most", "chemical_potentials_from_elements_at_0_K_eV": {"Sn": -0.28, "Si": -0.31}, "in_equilibrium_with": ["solid CdSnAs₂ from the Materials Project"]}}, "ground_state": {"method": "r²SCAN+rVV10", "program": "our DFT code", "energy_above_hull_meV_per_atom": 2, "magnetic_order": "none"}, "notes_on_the_results": {"notes": ["Aligned by the mean electrostatic potential, HSE06's valence-band top lies 0.16 eV below r²SCAN+rVV10's, and its conduction-band bottom 0.18 eV above r²SCAN+rVV10's, whose gap is 0.57 eV with the supercell's settings. These values leave out spin–orbit coupling, which narrows the ground state's gap by 0.07 eV. Unless it is said below, a deep level stays put while those edges move, so its depth changes by that edge's shift.", "The defect is neutral at every Fermi level, with no level in the gap.", "At a charge of 0, it has 4 As at 2.58 Å, where Si had 4 As at 2.36 Å.", "These energies put the crystal 2 meV per atom above its competing phases of other formulas, which is within the functional's error, so it is taken as level with them, which narrows the chemical potentials' range or fixes them.", "With the Fermi level at the valence-band top, the formation energy is 3.97 eV at a charge of −2. By these runs that charge is never stable, and in a larger cell the defect may not keep it.", "The remaining notes are on the crystal's structure and ground state.", "At its size, the gap in r²SCAN+rVV10 is typically 20 to 40% too narrow, by our tests, and can be under half the real one."]}, "run_times": {"this_property": ["Our DFT code, r²SCAN single point, 2 runs (8 atoms): 10 s (4×4×4 k-mesh) and 17 s (200 k-points) on 4 vCPUs (AMD EPYC).", "Our DFT code, r²SCAN single point with band energies, 3 runs (8 atoms, 5×5×5 k-mesh): from 9 s (bands at 4 k-points) to 34 s (bands at 97 k-points) on 4 vCPUs (AMD EPYC), summing to 54 s.", "Our DFT code, HSE06 single point with band energies (8 atoms, 75 k-points, bands at 3 k-points): 76 s on 16 vCPUs (AMD EPYC).", "Our DFT code, r²SCAN DFPT Γ-point phonons, permittivity and Born charges with their ground state (8 atoms, 200 k-points, further k-points of its own for the field's response): 2.5 min on 16 vCPUs (AMD EPYC).", "pydefect, finite-size charge corrections, 15 runs: 2 to 3 s each on 4 vCPUs (AMD EPYC), summing to 34 s.", "Its runs, timed or not, include those on the perfect crystal, and any on an element, but not those behind its hull of competing phases."]}}